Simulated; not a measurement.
{"formula": "Ca3Pd6Bi5", "space_group": "Immm", "property": "electric field gradients and quadrupole couplings", "method": {"name": "r²SCAN", "program": "our DFT code", "known_error": "In our tests on 74 crystals, 83 quadrupole couplings of various elements lay typically 10% from the measured ones, and within 25% four times in five, though small ones can be far off."}, "notes": ["The gradients are for atoms at rest. Vzz is the tensor's principal value of largest size. A coupling is the size of eQVzz/h, for the isotope's tabulated quadrupole moment Q (Stone, IAEA, INDC(NDS)-0833, 2021, and for Bi arXiv:2503.19488). A site's number counts its element's sites in the structure's order. The gradients are calculated with harder PAW data than usual, which can change the gradients at elements other than Bi by about a tenth.", "Spin–orbit coupling is left out, which can move the gradients at and beside Bi. In our tests it moved some heavy elements' by next to nothing, and Bi's in Bi₂Se₃ by over half."], "caution": "Some of these results are doubtful; see the notes after them.", "structure": {"cell": {"a": 4.783, "b": 10.232, "c": 13.065}, "sites": [["Ca", "2a", 0, 0, 0], ["Ca", "4i", 0, 0, 0.3042], ["Pd", "4h", 0, 0.1563, 0.5], ["Pd", "8l", 0, 0.2755, 0.1196], ["Bi", "2d", 0.5, 0, 0.5], ["Bi", "8l", 0, 0.3429, 0.3338]], "relaxed_in": "r²SCAN", "starting_structure": "a calculated one from the Alexandria database"}, "values": {"sites": {"Ca1": {"Vzz_1e21_V_per_m2": -2.24, "asymmetry": 0.98, "isotope": "43Ca", "quadrupole_coupling_size_MHz": 2.21, "highest_NQR_line_MHz": 0.425}, "Ca2": {"Vzz_1e21_V_per_m2": 0.89, "asymmetry": 0.62, "isotope": "43Ca", "quadrupole_coupling_size_MHz": 0.88, "highest_NQR_line_MHz": 0.181}, "Pd1": {"Vzz_1e21_V_per_m2": -2.93, "asymmetry": 0.63, "isotope": "105Pd", "quadrupole_coupling_size_MHz": 46.8, "highest_NQR_line_MHz": 13.2}, "Pd2": {"Vzz_1e21_V_per_m2": 4.56, "asymmetry": 0.8, "isotope": "105Pd", "quadrupole_coupling_size_MHz": 72.8, "highest_NQR_line_MHz": 19.9}, "Bi1": {"Vzz_1e21_V_per_m2": -9.33, "asymmetry": 0.7, "Vzz_axis": "along b", "isotope": "209Bi", "quadrupole_coupling_size_MHz": 95.2, "highest_NQR_line_MHz": 15.2}, "Bi2": {"Vzz_1e21_V_per_m2": 44.9, "asymmetry": 0.19, "Vzz_axis": "at 73° to its shortest bond (to Pd)", "isotope": "209Bi", "quadrupole_coupling_size_MHz": 459, "highest_NQR_line_MHz": 76.2}}}, "ground_state": {"method": "r²SCAN", "program": "our DFT code", "energy_above_hull_meV_per_atom": 26, "magnetic_order": "none"}, "notes_on_the_results": {"notes": ["At Bi1, a coarser mesh of k-points changes the gradient by 10%.", "By Löwdin's projections, Bi1's p orbital along the axis of Vzz holds 1.15 electrons, and the two across it 1.15 each on average; Bi2's p orbital along the axis of Vzz holds 1.03 electrons, and the two across it 1.24 each on average. These counts move charge from anions to cations, so they compare only between sites with like neighbours, and to about 0.03 electron. In our tests such counts followed large changes of a gradient, but not always those of about 10%.", "The gradient at Pd1 and Pd2 is what is left of large parts that cancel. In our repeats of gradients over 0.3 × 10²¹ V/m² that passed our other checks, our DFT code's and VASP's sizes differed by over a quarter at 3 of 36 sites of Pd and 12 of 55 of Pt.", "At Ca1, Ca2, Pd1 and Pd2, a coarser mesh of k-points may change the gradient by up to a quarter, or by 0.04 × 10²¹ V/m² where it is small.", "Where the asymmetry is near 1, Vzz's sign and axis say little."]}, "run_times": {"this_property": ["Our DFT code, r²SCAN single point with electric field gradients, 2 runs (14 atoms, 800 eV cutoff): 39 s (288 k-points) and 96 s (640 k-points) on 16 vCPUs (AMD EPYC).", "Our DFT code, r²SCAN single point (14 atoms, 288 k-points): 19 s on 16 vCPUs (AMD EPYC).", "Together these used 41 vCPU-minutes."]}}